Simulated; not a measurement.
{"formula": "Ti6TaIn", "space_group": "R-3m", "property": "relaxed structure and formation energy", "method": {"name": "r²SCAN", "program": "dft", "known_error": "On alloys and other crystals with few anions or none in our tests, it missed measured formation enthalpies by 0.05 eV per atom and volumes by 1.5% on average. Its competing phases and elements may have used any of our builds. Put on one zero, their energies agreed within 0.13 meV per atom in nine of ten, but about one magnetic run in fifty ended in another state."}, "notes": ["The values with spin–orbit coupling rest on a further run, with no atom moved and the spins started along c. All the others leave it out.", "The hull is built from a list of measured and predicted phases of these elements, in the same method. Most of those were relaxed by a learned potential and then loosely by DFT, which in a few left the potential's cell as it was.", "In our tests the cohesive energies of 22 transition metals missed by 0.4 eV per atom on average, and a compound carries its elements' errors in proportion.", "The states at the Fermi level are averaged over about 0.1 eV.", "A label such as Ti1 counts that element's sites, in the structure's order.", "The formation energy is relative to ω-Ti (lower in r²SCAN than its usual form), bcc Ta and tetragonal In.", "Our list of phases has no other structure of this formula, so none was compared.", "r²SCAN can give a metal moments that are too large, or that the real one lacks, and can choose the wrong order."], "caution": "Some of these results are doubtful; see the notes after them.", "structure": {"cell": {"a": 4.697, "c": 22.816}, "sites": [["Ti", "6c", 0, 0, 0.1208], ["Ti", "6c", 0, 0, 0.2497], ["Ti", "6c", 0, 0, 0.3694], ["Ta", "3a", 0, 0, 0], ["In", "3b", 0, 0, 0.5]], "relaxed_in": "r²SCAN", "before_relaxation": {"source": "a calculated one from the Alexandria database", "space_group": "R-3m", "cell": {"a": 4.68, "c": 22.712}, "sites": [["Ti", "6c", 0, 0, 0.1218], ["Ti", "6c", 0, 0, 0.2518], ["Ti", "6c", 0, 0, 0.3706], ["Ta", "3a", 0, 0, 0], ["In", "3b", 0, 0, 0.5]]}}, "values": {"formation_energy_eV_per_atom": -0.06, "energy_above_hull_meV_per_atom": 39, "cohesive_energy_eV_per_atom": 4.87, "band_gap_eV": 0.0, "states_at_fermi_level_per_eV_per_atom": 1.0, "unenhanced_sommerfeld_coefficient_mJ_per_K2_per_mol_of_atoms": 2.35, "density_g_per_cm3": 6.66, "volume_Å3_per_atom": 18.17, "magnetic_order": "ferrimagnetic", "kind_of_order_is_decided_in_this_method": false, "net_moment_μB_per_formula_unit": 5.64, "formation_energy_with_spin_orbit_eV_per_atom": -0.063, "band_gap_with_spin_orbit_eV": 0.0, "states_at_fermi_level_with_spin_orbit_per_eV_per_atom": 1.0, "dimensions_of_bonding": 3, "is_polar": false, "nearest_neighbours_Å": {"Ti–Ti": 2.73, "Ti–Ta": 2.76, "Ti–In": 2.91}, "neighbours": {"Ti1": "1 Ta at 2.76 Å, 10 Ti (4 at 2.84 to 2.94 and 6 at 3.33 to 3.43 Å) and 3 In at 2.91 Å", "Ti2": "8 Ti at 2.73 to 2.94 Å, 3 In at 3.31 Å and 3 Ta at 3.32 Å", "Ti3": "10 Ti at 2.73 to 3.33 Å, 3 Ta at 2.83 Å and 1 In at 2.98 Å", "Ta": "14 Ti (2 at 2.76, 6 at 2.83 and 6 at 3.32 Å)", "In": "14 Ti (6 at 2.91, 2 at 2.98 and 6 at 3.31 Å)"}, "lowest_mixture_of_other_formulas": [{"formula": "Ti3In", "space_group": "I4/mmm", "share_of_atoms": 0.5, "formation_energy_eV_per_atom": -0.197, "structure_is_from": "the Materials Project"}, {"formula": "Ti", "share_of_atoms": 0.375}, {"formula": "Ta", "space_group": "P-42_1m", "share_of_atoms": 0.125, "formation_energy_eV_per_atom": -0.01, "lies_below_the_elements_reference": true, "structure_is_from": "the Materials Project"}], "energy_above_that_mixture_meV_per_atom": 39}, "notes_on_the_results": {"notes": ["DFT reaches this structure both by itself and after a learned potential has taken the relaxation's first steps. No distortion of lower symmetry was looked for, except any that an order of spins or orbitals brings, so the crystal may be unstable against one.", "The magnetic order is undecided, since the lowest states are too close to rank with confidence."]}, "run_times": {"relaxation_and_ground_state": ["The learned potential PET-MAD, first guess at the structure, which DFT may not use (8 atoms): 10 s on 4 vCPUs (AMD EPYC).", "r²SCAN single point, 2 runs (8 atoms, 64 k-points, spin-polarised): 14 to 27 s each on 4 vCPUs (Intel Xeon).", "r²SCAN relaxation, 3 runs (spin-polarised): from 17 s (8 atoms, 256 k-points, 7 steps) to 48 s (16 atoms, 128 k-points, 8 steps) on 16 vCPUs (Intel Xeon), summing to 1.7 min.", "r²SCAN relaxation (8 atoms, 108 k-points, spin-polarised, 4 steps): 25 s on 4 vCPUs (Intel Xeon).", "r²SCAN single point, 15 runs (light settings): from 8 s (8 atoms, 256 k-points) to 49 s (8 atoms, 256 k-points, spin-polarised) on 4 vCPUs, summing to 7.4 min.", "r²SCAN single point, 10 runs (spin-polarised): from 12 s (8 atoms, 784 k-points) to 30 s (16 atoms, 392 k-points) on 16 vCPUs (Intel Xeon), summing to 3.4 min.", "r²SCAN single point with band energies (8 atoms, 784 k-points, bands at 154 k-points, spin-polarised): 13 s on 16 vCPUs (AMD EPYC).", "r²SCAN single point with density of states (8 atoms, 108 k-points, 864-point k-mesh for the density of states, spin-polarised): 7 s on 16 vCPUs (Intel Xeon).", "r²SCAN+SOC single point with density of states (8 atoms, 108 k-points, 864-point k-mesh for the density of states): 34 s on 16 vCPUs (Intel Xeon).", "Together these used 2.2 vCPU-hours."]}}